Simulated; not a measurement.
{"formula": "IrS2", "space_group": "Pnma", "property": "relaxed structure and ground state", "method": {"name": "MS2", "program": "VASP 6.6.1", "in_general": "The crystal is relaxed with density functional theory in VASP, a plane-wave PAW code, using MS2, a meta-GGA functional, with spin. DFT starts from a learned potential's guess (PET-MAD or PET-OMat) where that lies near the starting structure, and from the starting structure too where the guess goes far. A few collinear magnetic orders are tried wherever a moment survives, and the relaxation keeps the starting symmetry unless such an order lowers it. All this is at 0 K, for perfectly ordered crystals, without zero-point energy, spin–orbit coupling, a Hubbard U or long-range dispersion forces. VASP gives the energies, forces and stresses, and our own optimiser moves the atoms and the cell, with the stress corrected for the finite cutoff. In our tests, runs on one structure settled in states up to 0.17 eV per atom apart, and volumes were up to 8% too small."}, "structure": {"cell": {"a": 19.858, "b": 3.575, "c": 5.637}, "sites": [["Ir", "4c", 0.0772, 0.25, 0.0722], ["Ir", "4c", 0.3036, 0.25, 0.0573], ["S", "4c", 0.1238, 0.25, 0.4534], ["S", "4c", 0.2641, 0.25, 0.6752], ["S", "4c", 0.3585, 0.25, 0.4357], ["S", "4c", 0.4908, 0.25, 0.7225]], "relaxed_in": "MS2", "starting_structure": "a measured one from the Crystallography Open Database", "before_relaxation": {"space_group": "Pnma", "cell": {"a": 19.791, "b": 3.567, "c": 5.624}, "sites": [["Ir", "4c", 0.0769, 0.25, 0.076], ["Ir", "4c", 0.3038, 0.25, 0.0599], ["S", "4c", 0.1247, 0.25, 0.4531], ["S", "4c", 0.2631, 0.25, 0.672], ["S", "4c", 0.3585, 0.25, 0.4388], ["S", "4c", 0.4908, 0.25, 0.727]]}}, "values": {"volume_Å3_per_atom": 16.67, "density_g_per_cm3": 8.51, "formation_energy_eV_per_atom": -0.346, "band_gap_eV": 0.82, "least_direct_gap_eV": 0.93, "magnetic_order": "none"}, "measured": ["Measured at an unlisted temperature: a = 19.791 Å, b = 3.567 Å and c = 5.624 Å (Jobic et al., Journal of Solid State Chemistry 89, 315, 1990; COD 1538595). The relaxed volume is 0.8% larger. In the measured cell, the relaxed fractional coordinates put every atom within 0.03 Å of its measured place."], "notes_on_the_results": {"notes": ["Relaxed IrS₂: space group Pnma, 24 atoms in the primitive cell, 16.67 Å³ per atom, 8.51 g/cm³", "Neighbours: Ir1 has 6 S at 2.33 to 2.40 Å [IrS₆ octahedron, angles 81 to 100°]. Ir2 has 6 S at 2.29 to 2.39 Å [IrS₆ octahedron, angles 81 to 100°]. S1 has 3 Ir (1 at 2.34 and 2 at 2.37 Å). S2 has 3 Ir (1 at 2.29 and 2 at 2.33 Å) and 1 S at 2.31 Å. S3 has 1 S at 2.31 Å and 3 Ir (2 at 2.33 and 1 at 2.39 Å). S4 has 3 Ir (1 at 2.39 and 2 at 2.40 Å). The shortest Ir–Ir distance is 3.57 Å.", "Formation energy: −0.346 eV per atom, from fcc Ir (space group Fm-3m) and orthorhombic S₈ (space group Fddd).", "Magnetism: no moments survive from a start with parallel spins.", "Band gap (MS2): 0.82 eV, indirect, from a point near k = (0.08, 0.15, 0.19) to a point near k = (0, 0, 0.1). At their nearest, the two edges' k-points lie 0.29 Å⁻¹ apart. The least direct gap is 0.93 eV, at a point near k = (0, 0, 0.09). Here k is in the reciprocal axes of the conventional cell."]}, "run_times": {"this_calculation": ["VASP, MS2 single point (24 atoms, 18 k-points, spin-polarised, light settings): 8.7 min on 4 vCPUs (AMD EPYC).", "VASP, MS2 single point, 2 runs (24 atoms): 4.3 min (48 k-points) and 4.7 min (96 k-points) on 16 vCPUs (AMD EPYC).", "The learned potential PET-OMat, finite-difference Hessian to precondition DFT's relaxation (24 atoms): 9 s on 4 vCPUs (AMD EPYC).", "VASP, MS2 relaxation (24 atoms, 24 k-points, 5 steps): 12 min on 16 vCPUs (AMD EPYC).", "VASP, MS2 single point with band energies (24 atoms, 48 k-points, bands at 124 k-points): 24 min on 16 vCPUs (AMD EPYC).", "Together these used 13 vCPU-hours."]}}